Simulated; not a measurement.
{"formula": "CaRhIrAs2", "space_group": "I-4m2", "property": "Bader charges", "method": {"name": "r²SCAN, with Bader's analysis of the density", "program": "our DFT code", "known_error": "In our tests on over 100 crystals, our DFT code's and VASP's mean charges of an element differed by 0.01 e in the median, and by about 0.3 e at most, in perchlorates, where our DFT code's match a calculation with all the electrons."}, "notes": ["A Bader charge is not an oxidation state: in a salt it's usually smaller, and in an alloy it also counts how the atoms share the space.", "Our own script averages the atoms' charges, and gives any maximum of the density on a bond between two like atoms of a non-metal or metalloid to those atoms.", "Electrons between the atoms, as in an electride, count as an atom's unless the density has a maximum there.", "The values leave out spin–orbit coupling."], "structure": {"cell": {"a": 4.021, "c": 11.62}, "sites": [["Ca", "2a", 0, 0, 0], ["Rh", "2c", 0, 0.5, 0.25], ["Ir", "2d", 0, 0.5, 0.75], ["As", "4e", 0, 0, 0.3707]], "relaxed_in": "r²SCAN", "starting_structure": "a calculated one from the Alexandria database"}, "values": {"mean_charges_e": {"Ca": 1.45, "Rh": -0.26, "Ir": -0.58, "As": -0.3}, "mean_basin_volumes_Å3": {"Ca": 14.3, "Rh": 17.5, "Ir": 20.7, "As": 20.7}}, "ground_state": {"method": "r²SCAN", "program": "our DFT code", "energy_above_hull_meV_per_atom": 73, "magnetic_order": "none"}, "run_times": {"this_property": ["Our DFT code, r²SCAN single point with Bader charges (5 atoms, 864 k-points): 16 s on 4 vCPUs (AMD EPYC)."]}}